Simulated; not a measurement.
{"formula": "RbKGeI4", "space_group": "I4mm", "property": "refractive index and optical absorption", "method": {"name": "r²SCAN+rVV10 by independent particles, moved to HSE06's gap, without excitons, local fields, phonons or spin–orbit coupling", "program": "dft", "known_error": "In our tests on 54 crystals with direct gaps over 1.2 eV, it missed the refractive index measured below the gap by 3% on average, while Abbe numbers were about a quarter too high, and absorption near the edge was often only half the measured."}, "notes": ["If p, d or f levels of I form a band edge, spin–orbit coupling mixes them, which can shrink the spread between polarisations.", "The onsets share the error of HSE06's gap. In our tests on 31 oxides and halides of Zn, Cd, Ga, In, Ge, Sn or Sb, HSE06's gap was nearly always narrower than the measured one, by 0.55 eV on average.", "If this is a halide perovskite, its gap with the coupling is far too narrow: in our tests by 0.5 eV with germanium, and in static cubic cells by 1.1 to 2.1 with tin and 1.5 with lead.", "Coordinates of k are in the reciprocal axes of the conventional cell.", "The remaining notes are on the crystal's structure and ground state.", "With spin–orbit coupling a gap in r²SCAN+rVV10 is usually too narrow, so it needn't be nearer the real one than the gap without."], "caution": "Some of these results are doubtful; see the notes after them.", "structure": {"cell": {"a": 5.771, "c": 17.996}, "sites": [["Rb", "2a", 0, 0, 0], ["K", "2a", 0, 0, 0.2752], ["Ge", "2a", 0, 0, 0.639], ["I", "2a", 0, 0, 0.4691], ["I", "2a", 0, 0, 0.8029], ["I", "4b", 0, 0.5, 0.1396]], "relaxed_in": "r²SCAN+rVV10", "starting_structure": "a calculated one from the Alexandria database"}, "values": {"refractive_index_at_long_wavelengths": 2.52, "electronic_permittivity": 6.34, "refractive_index_at_589_nm": 2.81, "refractive_index_at_589_nm_by_polarisation": {"across c": 3.08, "along c": 2.29}, "birefringence_at_long_wavelengths": 0.561, "birefringence_at_589_nm": 0.782, "abbe_number": null, "onset_of_direct_absorption_at_1_per_μm_eV": 1.24, "onset_above_band_gap_eV": 0.0, "onset_of_direct_absorption_at_10_per_μm_eV": 1.66, "direct_absorption_at_589_nm_per_μm": 16, "efficiency_of_an_ideal_solar_cell_0.5_μm_thick_by_direct_absorption_percent": 32.9}, "ground_state": {"method": "r²SCAN+rVV10", "program": "dft", "energy_above_hull_meV_per_atom": 54, "magnetic_order": "none"}, "notes_on_the_results": {"notes": ["Every transition is moved up by 0.30 eV, which makes the least direct gap 1.24 eV, as in HSE06. That is also its band gap.", "The transition across r²SCAN+rVV10's least direct gap, at the zone-boundary point k = (0.5, 0.5, 0), is allowed: its Kane energy 2|p|²/m is 4.72 eV, as a mean over polarisations (7.1 across c and 0.00 along c). Another strong transition lies only 0.07 eV higher, and isn't counted.", "Some polarisation reaches 1 per μm at 1.24 eV, and at 2.49 eV all of them do, a spread of 1.25 eV. By axis, it is first reached at 1.24 eV across c and 2.49 eV along c.", "Up to 8 eV, the mean ε₂, smoothed by 0.1 eV, has peaks of 7.7 at 2.4 eV, 4.1 at 3.5 eV, 5.6 at 4.6 eV and 5.6 at 6.9 eV.", "Light of 589 nm lies above the direct gap, so the index there is the real part of a complex one, which we haven't tested and which can change fast with the wavelength. The mean index doesn't rise from 656 nm to 486, where it is 2.73 and 1.63, so it has no Abbe number.", "Sunlight (AM1.5G) offers 38.0 mA/cm² above the band gap of 1.24 eV, of which a film 500 nm thick on a mirror, with no reflection at its front, absorbs 37.7. With only the radiative loss of a perfect absorber with that gap, a film's efficiency would be 32.9%.", "Spin–orbit coupling, which is left out, narrows the least direct gap by 0.14 eV, and may move the onsets by as much.", "The remaining notes are on the crystal's structure and ground state.", "At its size, the gap in r²SCAN+rVV10 is typically 20 to 40% too narrow, by our tests, and can be under half the real one."]}, "run_times": {"this_property": ["HSE06 single point with band energies (7 atoms, 75 k-points, bands at 3 k-points): 37 s on 16 vCPUs (Intel Xeon).", "r²SCAN+rVV10 single point with independent-particle optics (7 atoms, 75 k-points, 100 bands, k·p interpolation between the k-points): 57 s on 4 vCPUs (Intel Xeon).", "r²SCAN+rVV10 single point with independent-particle optics (7 atoms, 75 k-points, 1 k-point for the optics, 14 empty bands): 41 s on 4 vCPUs (Intel Xeon).", "Together these used 16 vCPU-minutes."]}}